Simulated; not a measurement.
{"formula": "Mg3PdPt2", "space_group": "Cmmm", "property": "optical response and colour of a metal", "method": {"name": "r²SCAN", "program": "dft", "known_error": "In our tests on 21 metals, its reflectance near 633 nm missed the measured one by 4 percentage points in the median, but by 19 to 28 in copper, TiN and AuAl₂, and in an earlier test by 38 in VN."}, "notes": ["The spectrum is that of independent particles, without local fields or spin–orbit coupling. The free electrons' damping isn't calculated, but taken as 0.1 eV. The transitions between bands are smeared by 0.1 eV, and their lifetimes, which would smooth peaks and dips, are left out.", "A reflectance is a flat surface's at normal incidence, and the colour is that of its mirror reflection in daylight. They and ε are means over polarisations. The film is free-standing and has that mean ε, and the sunlight is AM1.5G. The sphere is far smaller than the wavelength, and a value for a range is a mean over photon energy.", "The lowest plasmon is taken as the first energy at which ε₁ rises through zero with an ε₂ under 2, or under 5 if that zero is sharp. The strongest peak of energy loss can lie far higher. Over 8 eV ε₁ often grazes zero, so the plasmon can be many eV wide, and another zero could have counted. Its energy hasn't been tested against measurement."], "structure": {"cell": {"a": 4.236, "b": 12.704, "c": 3.46}, "sites": [["Mg", "2a", 0, 0, 0], ["Mg", "4i", 0, 0.3321, 0], ["Pd", "2c", 0.5, 0, 0.5], ["Pt", "4j", 0, 0.1663, 0.5]], "relaxed_in": "r²SCAN", "starting_structure": "a calculated one from the Alexandria database"}, "values": {"unscreened_plasma_energy_of_free_electrons_eV": 6.49, "least_unscreened_plasma_energy_over_polarisations_eV": 5.87, "polarisation_of_plasmon_and_onset": "along c", "lowest_plasmon_eV": 15.53, "interband_onset_eV": null, "reflectance_percent": {"450 nm": 60, "550 nm": 61, "633 nm": 67, "650 nm": 68}, "permittivity_at_633_nm": {"ε1": -10, "ε2": 14}, "interband_ε2": {"0.5 eV": 50, "0.75 eV": 33, "1 eV": 28, "1.25 eV": 24, "1.5 eV": 20, "2 eV": 13, "3 eV": 8.8, "5 eV": 4.6}, "plasmonic_quality_−ε1/ε2_at_633_nm": 0.74, "colour_CIELAB": {"L*": 83, "a*": 3, "b*": 2, "C*": 4}, "sunlight_absorbed_by_an_opaque_piece_percent": 30, "daylight_through_a_10_nm_film_percent": 30, "width_of_hyperbolic_range_eV": 0.0, "absorption_of_a_small_sphere_in_water_um2_per_um3": {"400 to 700 nm": 20, "700 to 1350 nm": 4.2}, "mean_interband_ε2_from_800_to_2500_nm": 29}, "ground_state": {"method": "r²SCAN", "program": "dft", "energy_above_hull_meV_per_atom": 6, "magnetic_order": "none"}, "notes_on_the_results": {"notes": ["The free electrons' plasma energy is 6.49 eV (6.0 along a, 5.9 along b and 7.5 along c). The plasmon is given for light polarised along c, where the crystal conducts best. That polarisation's ε₁ first rises through zero at 7.08 eV, but with an ε₂ of 2.8 that is too damped to count as a plasmon. With such a loss a zero counts only if its width is under a fifth of its energy, and this one's width is more than that energy. The lowest zero that is sharp, or has little loss, is the plasmon at 15.53 eV.", "For light polarised along c, the ε₂ of the transitions between bands is already over 1 at 0.3 eV, the lowest energy that is looked at, so no onset is given. A clear window, in which it stays under 1 just above the plasmon, is looked for only where the plasmon lies under 5 eV.", "At 633 nm, by axis, ε is −8.8 + 15i along a, −8.5 + 16i along b and −14 + 12i along c. Depending on the polarisation, it reflects 63% along a, 63% along b and 74% along c, a contrast of 12 points by the unrounded values.", "The absorption of a small sphere of it in water has no strong, clear peak between 0.5 and 5 eV, but rises to 92 μm² per μm³ by 5 eV. The sphere's plasmon needs ε₁ near −3.5 and a small ε₂.", "From 7.09 eV to 7.39 eV, ε₁ is negative for one polarisation and positive for another. But to count as hyperbolic it has to be larger in size than ε₂ in both, and no such range is 0.05 eV wide. Within that stretch it comes nearest at 7.28 eV, where ε is −0.14 + 2.6i along a, −0.11 + 2.6i along b and 0.15 + 2.7i along c."]}, "run_times": {"this_property": ["r²SCAN single point with independent-particle optics (6 atoms, 660 k-points, 330-point k-mesh for the optics, 89 bands, k·p interpolation between the k-points): 68 s on 4 vCPUs (AMD EPYC)."]}}